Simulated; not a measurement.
{"series": "the reactions of one O vacancy (at O172, a vacancy of O) in a stack of amorphous Al₂O₃ on bixbyite In₂O₃(001), by the reagent", "what_changes": "the reagent", "about": "These values are gathered from the members' own records, and the series may have further members that aren't given here. A pair of members is compared in the methods that have both. The methods disagree on it if two put it in opposite orders, each by more than any stated margin, and it's otherwise too close to tell if one is within that margin. Signs are counted likewise. A percentage is null where the mean size is within the margin. Agreement between methods doesn't show that they're right.", "quantities": [{"quantity": "the barrier from the start, in eV", "methods_and_checks": [{"for": ["H that leaves", "a proton that strips its H"], "about": "Plane-wave PAW DFT, with waves that fade out about a cutoff of 510 eV and end at 561, the one k-point (¼, ¼, ¼) and 0.01 eV of Gaussian smearing. A learned potential proposed each route, and r²SCAN and HSE06 each relaxed its ends and its elastic band, unless a member's note says otherwise. The other hybrids are single points on HSE06's path, and the other functionals on r²SCAN's. Each member has its own lowest route, so the partner atoms can differ, as well as what the series changes. A route has a start and an end. Each is this route's own local minimum, with the reactants or the products side by side, and their lowest form can lie well under it. Against 10 measured activation energies of H₂'s reaction with dangling bonds and of the H's loss, with zero-point terms, HSE06 was 0.35 eV off on average (16% of their size). That missed our marks, but beat predicting no change between like cases. The others' mean misses were: HISS 0.36 eV (17%), r²SCAN 0.39 eV (18%). At the Si and Ge of a channel, its barriers counted from H₂ in the gas were on average 0.33 eV too low (21%), and its energies to free an H atom 0.48 eV too high (18%). Some of the measured barriers count from H₂ dissolved in the oxide, which could move that first error by 0.1 eV (6%) either way. Those are all in Si, SiGe, SiC or SiO₂, and no other material's, passivant's or step's energy was checked. On amorphous Al₂O₃ on bixbyite In₂O₃(001): The disorder of so small a cell leaves a built-in field of about 0.5 V/nm in the film, in HSE06, which shifts its levels with depth."}, {"for": ["H₂"], "about": "Plane-wave PAW DFT, with waves that fade out about a cutoff of 510 eV and end at 561, the one k-point (¼, ¼, ¼) and 0.01 eV of Gaussian smearing. A learned potential proposed each route, and r²SCAN and HSE06 each relaxed its ends and its elastic band, unless a member's note says otherwise. The other hybrids are single points on HSE06's path, and the other functionals on r²SCAN's. Each member has its own lowest route, so the partner atoms can differ, as well as what the series changes. A route has a start and an end. Each is this route's own local minimum, with the reactants or the products side by side, and their lowest form can lie well under it. A site alone was relaxed once from the clean stack's structure, with no search for lower forms. Against 10 measured activation energies of H₂'s reaction with dangling bonds and of the H's loss, with zero-point terms, HSE06 was 0.35 eV off on average (16% of their size). That missed our marks, but beat predicting no change between like cases. The others' mean misses were: HISS 0.36 eV (17%), r²SCAN 0.39 eV (18%). At the Si and Ge of a channel, its barriers counted from H₂ in the gas were on average 0.33 eV too low (21%), and its energies to free an H atom 0.48 eV too high (18%). Some of the measured barriers count from H₂ dissolved in the oxide, which could move that first error by 0.1 eV (6%) either way. Those are all in Si, SiGe, SiC or SiO₂, and no other material's, passivant's or step's energy was checked. On amorphous Al₂O₃ on bixbyite In₂O₃(001): The disorder of so small a cell leaves a built-in field of about 0.5 V/nm in the film, in HSE06, which shifts its levels with depth."}], "members": [{"member": "H that leaves", "note": "The step is H in the O vacancy → the vacancy + H on a nearby anion, in a cell of charge +1. In r²SCAN another route's end, with the products placed otherwise, lies 0.55 eV under this one's, so the barrier from there is that much higher.", "HSE06": 1.94, "HISS": 2.17, "r²SCAN": 1.93}, {"member": "H₂", "note": "The step is the O vacancy + H₂ → 2 H on its cations.", "HSE06": 0.89, "HISS": 0.93, "r²SCAN": 0.82, "r²SCAN+rVV10": 0.84, "RPBE": 0.91}, {"member": "a proton that strips its H", "note": "The step is H in the O vacancy + H on a nearby anion → the vacancy + H₂, in a cell of charge +2.", "HSE06": 1.36, "HISS": 1.38, "r²SCAN": 1.3}], "agreement": {"margin": 0.05, "all methods": {"on_each_member's_sign": {"agree": 3, "disagree": 0}, "on_each_pair's_order": {"agree": 3, "disagree": 0}}, "HISS against HSE06": {"on_each_member's_sign": {"agree": 3, "disagree": 0}, "on_each_pair's_order": {"agree": 3, "disagree": 0}, "mean_difference": 0.0967, "mean_absolute_difference_as_percent_of_the_mean_size": 6.9, "mean_absolute_difference_in_changes_between_members_as_percent_of_their_mean_size": 20.0}, "r²SCAN against HSE06": {"on_each_member's_sign": {"agree": 3, "disagree": 0}, "on_each_pair's_order": {"agree": 3, "disagree": 0}, "mean_difference": -0.0467, "mean_absolute_difference_as_percent_of_the_mean_size": 3.3, "mean_absolute_difference_in_changes_between_members_as_percent_of_their_mean_size": 5.7}}}, {"quantity": "the reverse barrier, in eV", "methods_and_checks": [{"for": ["H that leaves", "a proton that strips its H"], "about": "Plane-wave PAW DFT, with waves that fade out about a cutoff of 510 eV and end at 561, the one k-point (¼, ¼, ¼) and 0.01 eV of Gaussian smearing. A learned potential proposed each route, and r²SCAN and HSE06 each relaxed its ends and its elastic band, unless a member's note says otherwise. The other hybrids are single points on HSE06's path, and the other functionals on r²SCAN's. Each member has its own lowest route, so the partner atoms can differ, as well as what the series changes. A route has a start and an end. Each is this route's own local minimum, with the reactants or the products side by side, and their lowest form can lie well under it. Against 10 measured activation energies of H₂'s reaction with dangling bonds and of the H's loss, with zero-point terms, HSE06 was 0.35 eV off on average (16% of their size). That missed our marks, but beat predicting no change between like cases. The others' mean misses were: HISS 0.36 eV (17%), r²SCAN 0.39 eV (18%). At the Si and Ge of a channel, its barriers counted from H₂ in the gas were on average 0.33 eV too low (21%), and its energies to free an H atom 0.48 eV too high (18%). Some of the measured barriers count from H₂ dissolved in the oxide, which could move that first error by 0.1 eV (6%) either way. Those are all in Si, SiGe, SiC or SiO₂, and no other material's, passivant's or step's energy was checked. On amorphous Al₂O₃ on bixbyite In₂O₃(001): The disorder of so small a cell leaves a built-in field of about 0.5 V/nm in the film, in HSE06, which shifts its levels with depth."}, {"for": ["H₂"], "about": "Plane-wave PAW DFT, with waves that fade out about a cutoff of 510 eV and end at 561, the one k-point (¼, ¼, ¼) and 0.01 eV of Gaussian smearing. A learned potential proposed each route, and r²SCAN and HSE06 each relaxed its ends and its elastic band, unless a member's note says otherwise. The other hybrids are single points on HSE06's path, and the other functionals on r²SCAN's. Each member has its own lowest route, so the partner atoms can differ, as well as what the series changes. A route has a start and an end. Each is this route's own local minimum, with the reactants or the products side by side, and their lowest form can lie well under it. A site alone was relaxed once from the clean stack's structure, with no search for lower forms. Against 10 measured activation energies of H₂'s reaction with dangling bonds and of the H's loss, with zero-point terms, HSE06 was 0.35 eV off on average (16% of their size). That missed our marks, but beat predicting no change between like cases. The others' mean misses were: HISS 0.36 eV (17%), r²SCAN 0.39 eV (18%). At the Si and Ge of a channel, its barriers counted from H₂ in the gas were on average 0.33 eV too low (21%), and its energies to free an H atom 0.48 eV too high (18%). Some of the measured barriers count from H₂ dissolved in the oxide, which could move that first error by 0.1 eV (6%) either way. Those are all in Si, SiGe, SiC or SiO₂, and no other material's, passivant's or step's energy was checked. On amorphous Al₂O₃ on bixbyite In₂O₃(001): The disorder of so small a cell leaves a built-in field of about 0.5 V/nm in the film, in HSE06, which shifts its levels with depth."}], "members": [{"member": "H that leaves", "note": "The step is H in the O vacancy → the vacancy + H on a nearby anion, in a cell of charge +1. In r²SCAN another route's end, with the products placed otherwise, lies 0.55 eV under this one's, so the barrier from there is that much higher.", "HSE06": 1.19, "HISS": 1.33, "r²SCAN": 1.04}, {"member": "H₂", "note": "The step is the O vacancy + H₂ → 2 H on its cations.", "HSE06": 0.99, "HISS": 1.17, "r²SCAN": 0.95, "r²SCAN+rVV10": 0.95, "RPBE": 0.76}, {"member": "a proton that strips its H", "note": "The step is H in the O vacancy + H on a nearby anion → the vacancy + H₂, in a cell of charge +2.", "HSE06": 0.1, "HISS": 0.14, "r²SCAN": 0.11}], "agreement": {"margin": 0.05, "all methods": {"on_each_member's_sign": {"agree": 3, "disagree": 0}, "on_each_pair's_order": {"agree": 3, "disagree": 0}}, "HISS against HSE06": {"on_each_member's_sign": {"agree": 3, "disagree": 0}, "on_each_pair's_order": {"agree": 3, "disagree": 0}, "mean_difference": 0.12, "mean_absolute_difference_as_percent_of_the_mean_size": 15.8, "mean_absolute_difference_in_changes_between_members_as_percent_of_their_mean_size": 12.8}, "r²SCAN against HSE06": {"on_each_member's_sign": {"agree": 3, "disagree": 0}, "on_each_pair's_order": {"agree": 3, "disagree": 0}, "mean_difference": -0.06, "mean_absolute_difference_as_percent_of_the_mean_size": 8.8, "mean_absolute_difference_in_changes_between_members_as_percent_of_their_mean_size": 14.7}}}, {"quantity": "the reaction energy, in eV", "methods_and_checks": [{"for": ["H that leaves", "a proton that strips its H"], "about": "Plane-wave PAW DFT, with waves that fade out about a cutoff of 510 eV and end at 561, the one k-point (¼, ¼, ¼) and 0.01 eV of Gaussian smearing. A learned potential proposed each route, and r²SCAN and HSE06 each relaxed its ends and its elastic band, unless a member's note says otherwise. The other hybrids are single points on HSE06's path, and the other functionals on r²SCAN's. Each member has its own lowest route, so the partner atoms can differ, as well as what the series changes. A route has a start and an end. Each is this route's own local minimum, with the reactants or the products side by side, and their lowest form can lie well under it. Against 10 measured activation energies of H₂'s reaction with dangling bonds and of the H's loss, with zero-point terms, HSE06 was 0.35 eV off on average (16% of their size). That missed our marks, but beat predicting no change between like cases. The others' mean misses were: HISS 0.36 eV (17%), r²SCAN 0.39 eV (18%). At the Si and Ge of a channel, its barriers counted from H₂ in the gas were on average 0.33 eV too low (21%), and its energies to free an H atom 0.48 eV too high (18%). Some of the measured barriers count from H₂ dissolved in the oxide, which could move that first error by 0.1 eV (6%) either way. Those are all in Si, SiGe, SiC or SiO₂, and no other material's, passivant's or step's energy was checked. On amorphous Al₂O₃ on bixbyite In₂O₃(001): The disorder of so small a cell leaves a built-in field of about 0.5 V/nm in the film, in HSE06, which shifts its levels with depth."}, {"for": ["H₂"], "about": "Plane-wave PAW DFT, with waves that fade out about a cutoff of 510 eV and end at 561, the one k-point (¼, ¼, ¼) and 0.01 eV of Gaussian smearing. A learned potential proposed each route, and r²SCAN and HSE06 each relaxed its ends and its elastic band, unless a member's note says otherwise. The other hybrids are single points on HSE06's path, and the other functionals on r²SCAN's. Each member has its own lowest route, so the partner atoms can differ, as well as what the series changes. A route has a start and an end. Each is this route's own local minimum, with the reactants or the products side by side, and their lowest form can lie well under it. A site alone was relaxed once from the clean stack's structure, with no search for lower forms. Against 10 measured activation energies of H₂'s reaction with dangling bonds and of the H's loss, with zero-point terms, HSE06 was 0.35 eV off on average (16% of their size). That missed our marks, but beat predicting no change between like cases. The others' mean misses were: HISS 0.36 eV (17%), r²SCAN 0.39 eV (18%). At the Si and Ge of a channel, its barriers counted from H₂ in the gas were on average 0.33 eV too low (21%), and its energies to free an H atom 0.48 eV too high (18%). Some of the measured barriers count from H₂ dissolved in the oxide, which could move that first error by 0.1 eV (6%) either way. Those are all in Si, SiGe, SiC or SiO₂, and no other material's, passivant's or step's energy was checked. On amorphous Al₂O₃ on bixbyite In₂O₃(001): The disorder of so small a cell leaves a built-in field of about 0.5 V/nm in the film, in HSE06, which shifts its levels with depth."}], "members": [{"member": "H that leaves", "note": "The step is H in the O vacancy → the vacancy + H on a nearby anion, in a cell of charge +1. In r²SCAN another route's end, with the products placed otherwise, lies 0.55 eV under this one's, so the barrier from there is that much higher.", "HSE06": 0.75, "HISS": 0.85, "r²SCAN": 0.89}, {"member": "H₂", "note": "The step is the O vacancy + H₂ → 2 H on its cations.", "HSE06": -0.1, "HISS": -0.24, "r²SCAN": -0.13, "r²SCAN+rVV10": -0.11, "RPBE": 0.15}, {"member": "a proton that strips its H", "note": "The step is H in the O vacancy + H on a nearby anion → the vacancy + H₂, in a cell of charge +2.", "HSE06": 1.25, "HISS": 1.24, "r²SCAN": 1.19}], "agreement": {"margin": 0.05, "all methods": {"on_each_member's_sign": {"agree": 2, "disagree": 1}, "on_each_pair's_order": {"agree": 3, "disagree": 0}}, "HISS against HSE06": {"on_each_member's_sign": {"agree": 3, "disagree": 0}, "on_each_pair's_order": {"agree": 3, "disagree": 0}, "mean_difference": -0.0167, "mean_absolute_difference_as_percent_of_the_mean_size": 11.9, "mean_absolute_difference_in_changes_between_members_as_percent_of_their_mean_size": 17.8}, "r²SCAN against HSE06": {"on_each_member's_sign": {"agree": 3, "disagree": 0}, "on_each_pair's_order": {"agree": 3, "disagree": 0}, "mean_difference": 0.0167, "mean_absolute_difference_as_percent_of_the_mean_size": 11.0, "mean_absolute_difference_in_changes_between_members_as_percent_of_their_mean_size": 14.8}}}]}